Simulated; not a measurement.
{"formula": "NH4Sb(PO4)F·H2O", "space_group": "P-1", "property": "band gap", "method": {"name": "HSE06, without phonons or spin–orbit coupling, but for the values that name the coupling", "program": "dft", "known_error": "In our tests on crystals other than halides to which it gave 4 to 6 eV, HSE06 missed 14 measured band gaps by 0.4 eV on average, nearly always too narrow, and 28 edges of absorption by as much, either way."}, "notes": ["The change that spin–orbit coupling makes to the gap is from HSE06 made self-consistent with it.", "Coordinates of k are in the reciprocal axes of the conventional cell."], "caution": "The crystal's structure or ground state is in some doubt; see the notes after the results.", "values": {"band_gap_eV": 5.43, "gap_type": "indirect", "valence_top_at": "zone-boundary point k = (0.5, 0.5, −0.5)", "conduction_bottom_at": "zone-boundary point k = (0, 0, 0.5)", "least_direct_gap_eV": 5.64, "least_direct_gap_at": "zone-boundary point k = (0.5, 0.5, −0.5)", "band_gap_with_spin_orbit_eV": 5.41, "least_direct_gap_with_spin_orbit_eV": 5.59}, "structure": {"cell": {"a": 6.506, "b": 6.502, "c": 8.503, "alpha": 117.1, "beta": 107.19, "gamma": 90.2}, "sites": [["N", "2i", 0.2532, 0.314, 0.4987], ["H", "2i", 0.1311, 0.1738, 0.4081], ["H", "2i", 0.2445, 0.3794, 0.6324], ["H", "2i", 0.2383, 0.4431, 0.4589], ["H", "2i", 0.2264, 0.7263, 0.3305], ["H", "2i", 0.2587, 0.8441, 0.5428], ["H", "2i", 0.4057, 0.266, 0.5022], ["Sb", "2i", 0.2339, 0.2133, 0.9464], ["P", "2i", 0.2514, 0.7512, 0.0007], ["O", "2i", 0.1376, 0.8535, 0.8721], ["O", "2i", 0.1195, 0.7634, 0.1279], ["O", "2i", 0.2663, 0.4942, 0.8739], ["O", "2i", 0.2976, 0.715, 0.4448], ["O", "2i", 0.4812, 0.8918, 0.1285], ["F", "2i", 0.1201, 0.0536, 0.6715]], "relaxed_in": "r²SCAN+rVV10", "starting_structure": "a calculated one from the Open Quantum Materials Database"}, "ground_state": {"method": "r²SCAN+rVV10", "program": "dft", "energy_above_hull_meV_per_atom": 0, "band_gap_eV": 4.58, "band_gap_with_spin_orbit_eV": 4.56, "magnetic_order": "none"}, "notes_on_the_results": {"notes": ["The remaining notes are on the crystal's structure and ground state.", "The crystal's relaxation moved far from the starting structure."]}, "run_times": {"this_property": ["HSE06 single point with band energies, 2 runs (30 atoms, 18 k-points): 13 s (bands at 8 k-points) and 19 s (bands at 1 k-point) on 16 vCPUs.", "HSE06+SOC single point with band energies (30 atoms, 18 k-points, bands at 1 k-point): 62 s on 16 vCPUs (Intel Xeon).", "Together these used 25 vCPU-minutes."]}}